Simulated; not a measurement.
{"film": "amorphous In–Ga–Zn oxide (In:Ga:Zn = 10:1:1)", "defect": "one added H", "method": "Plane-wave PAW DFT in VASP 6.6.1, with the potentials In_d, Ga_d_GW, Zn, O and H, at 450 eV, in a periodic amorphous cell of about 72 metal atoms, made self-consistent at the one k-point (¼, ¼, ¼). Each run begins with a rough one in PBEsol, which in a charged cell gives a BRMIX warning, as it starts from neutral atoms. Every run is a single point at a structure that r²SCAN relaxed in our DFT code, in a cell that a learned potential had quenched. A defect's structure is a minimum from a search about one site. It needn't be the lowest there, nor its charge the stable one. The cell has one defect for about 100 O, and a uniform background cancels any charge. Its O are matched to the perfect film's by the least movement, which also names any vacant site, and a distance from the defect is from the nearest of that site and its H. r²SCAN and LAK are meta-GGAs, and HSE06 is a screened hybrid. A quadrupole coupling, as NMR sees it, is C_Q = eQV_zz/h, where V_zz is the largest principal value in size of the electric field gradient at the nucleus, with the atoms at rest and no spin. η is that tensor's asymmetry, from 0 to 1, and near 1 the sign of C_Q means little. Q is 2.85783 for ²H, −25.58 for ¹⁷O, 772 for ¹¹⁵In, 107 for ⁷¹Ga and 122 for ⁶⁷Zn, in mb (Pyykkö, Mol. Phys. 116, 1328, 2018), the last good to 8%. The cores are frozen, so their polarisation is left out. The atoms described are any H, any hydroxyl's O, the nearest metal to any H on metal and, where electrons are trapped, the nearby metal or pair of metals whose spheres gain most s electrons in r²SCAN. Beside an H, those must also match the metals that hold the electrons in our DFT code. If that leaves no O or no metal, the most changed one is added, which is that within 4 Å whose 1s level the defect moves most, up or down. In, Ga and Zn count as bonded to O within 2.65, 2.35 and 2.5 Å, and to H within 2.45, 2.2 and 2.25, and H to O within 1.3.", "film's_making": "The film is modelled by 7 cubic, periodic and stoichiometric cells of 177 atoms, with no surface and no hydrogen of their own. A learned potential cooled each from a melt, at 30 K/ps from 1,900 to 700 K, at no pressure. Most compositions were cooled more slowly, but those like this one then tend to crystallise. 1 more of this film's cells was dropped for beginning to crystallise. r²SCAN relaxed the cells to zero pressure, though a cube keeps a shear stress of about 1 GPa, and aged them: it put a vacancy (neutral, and +2) or a proton at each O, or a hydride beside each metal atom, relaxed, undid that and relaxed again, and kept any form that was over 0.04 eV lower with no O–O or metal–metal bond. A wider search can still find lower ones. A sputtered or ALD film isn't made so, and its structure may differ.", "known_errors": "Against PySCF's r²SCAN with all electrons in 11 small molecules, the gradients at In, Ga and Zn were on average 10 to 12% too small with the usual potentials, and 2 to 4% with semicore ones, which free the next s and p shells. With either they were about 4% too small at O, and 3% too large at H. In four cells of amorphous InGaZnO₄, semicore potentials raised In's by 10%, Ga's by 9% and Zn's by 4%. No value here is corrected for that. In five defects' cells with the usual potentials, a cutoff of 600 eV or four k-points moved an element's in r²SCAN by under 1% on average. No larger cell was tried, and no second code has repeated a film.", "lab_check": "Against seven measured couplings of Zn, Ga and O in crystalline oxides and hydroxides, r²SCAN's median miss was 20%, which misses our bar of 15%, LAK's 20% and HSE06's 18%. r²SCAN's were 20 to 26% too small at three Ga, 43% at the one Zn, and up to 17% too large at three O. With semicore potentials, which we tried afterwards, its median miss was 18%. We found none at In or H, or in a film.", "series": "Quadrupole couplings: added H atoms in amorphous In–Ga–Zn oxide (In:Ga:Zn = 10:1:1)", "cell": {"name": "cell 2, site 75", "atoms_with_no_defect": "In60 Ga6 Zn6 O105", "side_Å": 13.31, "film's_density_g/cm³": 6.57}, "charge": "−1", "hydrogen_is": "H on metal", "atoms_within_4_Å_of_the_defect_or_described_below,_by_their_numbers_in_this_cell,_xyz_in_Å": "H 177: 0.00 0.00 0.00; In 48: 1.29 -0.61 1.27; In 57: -0.97 1.50 0.84; O 172: -0.27 0.21 2.43; O 130: -1.03 -0.27 -2.27; O 132: 2.34 0.92 0.17; O 122: 1.77 -1.49 -1.16; O 91: -2.51 -0.18 0.62; O 165: -0.32 2.56 -0.89; Ga 63: -2.37 -1.05 -0.99; O 75: -1.26 -2.56 -1.00; Ga 62: 2.66 0.06 -1.44; In 33: -0.14 1.57 -2.68; In 52: 0.11 -2.07 -2.50; Zn 67: -1.90 -0.98 2.52; O 98: 1.62 -2.72 1.41; O 167: 1.94 0.89 -2.91; O 123: -0.03 2.91 2.33", "about_this_form": ["This form came from a search for H on metal, which usually isn't the lowest at this charge: in r²SCAN a hydroxyl beside a metal–metal bond is often lower."], "nuclei": [{"nucleus": "²H of atom 177", "is": "an H on metal", "neighbours_(and_how_many_O_each_metal_has)": "In at 1.92 Å (5 O), In at 1.98 Å (5 O); nearest O at 2.46 and 2.51 Å", "C_Q_MHz": {"r²SCAN": 0.031, "LAK": 0.033, "HSE06": 0.032}, "η": {"r²SCAN": 0.87, "LAK": 0.88, "HSE06": 0.86}}, {"nucleus": "¹⁷O of atom 122", "is": "the most changed O within 4 Å", "neighbours_(and_how_many_O_each_metal_has)": "Ga at 1.81 Å (4 O), In at 2.18 Å (7 O), In at 2.21 Å (6 O), In at 2.63 Å (5 O)", "from_the_defect_Å": 2.59, "in_the_perfect_film": "Ga at 1.84 Å (4 O), In at 2.26 Å (7 O), In at 2.27 Å (5 O), In at 2.28 Å (6 O)", "moved_from_there_Å": 0.18, "in_the_perfect_film_in_r²SCAN": {"C_Q_MHz": 1.97, "η": 0.64}, "C_Q_MHz": {"r²SCAN": 3.48, "LAK": 3.3, "HSE06": 3.69}, "η": {"r²SCAN": 0.45, "LAK": 0.45, "HSE06": 0.44}}, {"nucleus": "¹¹⁵In of atom 48", "is": "the nearest metal to an H on metal", "neighbours": "O at 2.12, 2.14, 2.16, 2.18 and 2.63 Å; H at 1.92 Å; nearest metal Ga at 3.11 Å", "from_the_defect_Å": 1.92, "in_the_perfect_film": "O at 2.00, 2.13, 2.13, 2.15 and 2.27 Å; nearest metal Ga at 2.99 Å", "moved_from_there_Å": 0.31, "in_the_perfect_film_in_r²SCAN": {"C_Q_MHz": -161, "η": 0.94}, "C_Q_MHz": {"r²SCAN": -179, "LAK": -178, "HSE06": -188}, "η": {"r²SCAN": 0.49, "LAK": 0.47, "HSE06": 0.52}}], "other_atoms_within_4_Å": {"columns": "the atom (and its neighbours), its distance from the defect in Å, C_Q in MHz in the perfect film in r²SCAN, the same here in r²SCAN, LAK and HSE06, and η here in r²SCAN", "rows": ["In 57 (5 O and 1 H, was 5 O) 1.98 -231 169 169 179 0.75", "O 172 (In3Zn, was In2Zn) 2.46 4.60 -3.38 -3.20 -3.55 0.27", "O 130 (In3Ga) 2.51 2.72 2.46 2.40 2.52 0.91", "O 132 (In2Ga) 2.52 4.10 4.97 4.67 5.19 0.27", "O 91 (In2GaZn) 2.59 3.42 3.38 3.19 3.56 0.69", "O 165 (In3) 2.73 5.18 4.87 4.34 5.19 0.24", "Ga 63 (5 O) 2.77 16.4 19.1 19.3 19.8 0.43", "O 75 (In2Ga) 3.03 2.30 2.42 2.16 2.63 0.26", "Ga 62 (4 O) 3.03 11.0 8.6 8.7 9.0 0.65", "In 33 (5 O) 3.11 -159 143 141 151 0.62", "In 52 (6 O) 3.24 250 195 193 205 0.97", "Zn 67 (5 O) 3.30 20.5 -20.9 -21.3 -21.6 0.72", "O 98 (In4) 3.47 1.96 2.29 2.16 2.38 0.71", "O 167 (In2GaZn) 3.61 2.05 2.05 1.84 2.23 0.76", "O 123 (In4) 3.72 -3.38 -3.01 -2.82 -3.19 0.71"]}, "run_times": ["r²SCAN ground state, with core levels and field gradients, in VASP, 2 runs (177 to 178 atoms): 630 to 1,160 s each on 16 vCPUs (AMD EPYC, Intel Xeon).", "LAK ground state, with core levels and field gradients, in VASP (178 atoms): 1,465 s on 16 vCPUs (AMD EPYC).", "HSE06 ground state, with core levels and field gradients, in VASP (178 atoms): 3,940 s on 16 vCPUs (AMD EPYC)."]}